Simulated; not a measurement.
{"formula": "La3Te2S", "space_group": "C2/m", "property": "relaxed structure and formation energy", "method": {"name": "r²SCAN+rVV10", "program": "dft"}, "notes": ["A learned potential took the relaxation's first steps, and DFT finished it. No distortion of lower symmetry was looked for, except any that an order of spins or orbitals brings, so the crystal may be unstable against one.", "The values with spin–orbit coupling rest on a further run, with no atom moved. All the others leave it out.", "The hull is built from a list of measured and predicted phases of these elements, in the same method. Most of those were relaxed by a learned potential and then loosely by DFT, which in a few left the potential's cell as it was.", "The states at the Fermi level are averaged over about 0.1 eV.", "A label such as La1 counts that element's sites, in the structure's order.", "The formation energy is relative to double hcp La, trigonal Te and orthorhombic S₈."], "caution": "Some of these results are doubtful; see the notes after them.", "structure": {"cell": {"a": 7.638, "b": 13.223, "c": 7.753, "beta": 109.18}, "sites": [["La", "4i", 0.2178, 0, 0.7161], ["La", "8j", 0.2485, 0.1766, 0.2783], ["Te", "2a", 0, 0, 0], ["Te", "2d", 0, 0.5, 0.5], ["Te", "4g", 0, 0.3408, 0], ["S", "4h", 0, 0.1682, 0.5]], "relaxed_in": "r²SCAN+rVV10", "before_relaxation": {"source": "a calculated one from the Alexandria database", "space_group": "C2/m", "cell": {"a": 7.657, "b": 13.259, "c": 7.778, "beta": 109.22}, "sites": [["La", "4i", 0.2174, 0, 0.7159], ["La", "8j", 0.2484, 0.1769, 0.2778], ["Te", "2a", 0, 0, 0], ["Te", "2d", 0, 0.5, 0.5], ["Te", "4g", 0, 0.3412, 0], ["S", "4h", 0, 0.1681, 0.5]]}}, "values": {"formation_energy_eV_per_atom": -2.026, "energy_above_hull_meV_per_atom": 24, "cohesive_energy_eV_per_atom": 5.49, "band_gap_eV": 0.0, "states_at_fermi_level_per_eV_per_atom": 0.43, "unenhanced_sommerfeld_coefficient_mJ_per_K2_per_mol_of_atoms": 1.02, "density_g_per_cm3": 6.32, "volume_Å3_per_atom": 30.82, "magnetic_order": "none", "formation_energy_with_spin_orbit_eV_per_atom": -2.022, "band_gap_with_spin_orbit_eV": 0.0, "states_at_fermi_level_with_spin_orbit_per_eV_per_atom": 0.43, "dimensions_of_bonding": 3, "is_polar": false, "nearest_neighbours_Å": {"La–S": 2.95, "La–Te": 3.13}, "neighbours": {"La1": "2 S at 2.95 Å, 4 Te (1 at 3.13, 1 at 3.17 and 2 at 3.29 Å) and 1 La at 3.87 Å [LaS₂Te₄ octahedron, angles 80 to 98°]", "La2": "2 S at 2.95 Å, 4 Te at 3.15 to 3.34 Å and 1 La at 3.94 Å [LaS₂Te₄ octahedron, angles 82 to 96°]", "Te1": "6 La (2 at 3.17 and 4 at 3.32 Å)", "Te2": "6 La (2 at 3.13 and 4 at 3.15 Å)", "Te3": "6 La (2 at 3.21, 2 at 3.29 and 2 at 3.34 Å)", "S": "6 La at 2.95 Å"}, "lowest_mixture_of_other_formulas": [{"formula": "LaTe", "space_group": "Fm-3m", "share_of_atoms": 0.667, "formation_energy_eV_per_atom": -1.842, "structure_is_from": "the Materials Project"}, {"formula": "LaS", "space_group": "Fm-3m", "share_of_atoms": 0.333, "formation_energy_eV_per_atom": -2.466, "structure_is_from": "the Materials Project"}], "energy_above_that_mixture_meV_per_atom": 24}, "notes_on_the_results": {"notes": ["Through its 4 Te and 2 S, each La shares edges with 12 La, and corners with 6 La (La–S/Te–La 172 to 180°).", "Another structure of this formula, one from OQMD in space group P-3m1, lies 2 meV per atom below the crystal, which counts as a tie, and has nearly the same volume.", "No lower state came from starting with parallel spins."], "on_the_method": {"known_error": "On compounds with a large volume per atom in our tests, it missed measured formation enthalpies by 0.06 eV per atom and volumes by 1.7% on average. Its competing phases and elements may have used any of our builds. Put on one zero, their energies agreed within 0.13 meV per atom in nine of ten, but about one magnetic run in fifty ended in another state."}}, "run_times": {"relaxation_and_ground_state": ["The learned potential PET-MAD, first guess at the structure, which DFT may not use (12 atoms): 13 s on 4 vCPUs (AMD EPYC).", "r²SCAN+rVV10 single point (12 atoms, 3×3×3 k-mesh, spin-polarised): 17 s on 4 vCPUs (AMD EPYC).", "r²SCAN+rVV10 single point, 4 runs (12 atoms): from 7 s (100 k-points, light settings) to 15 s (100 k-points, spin-polarised, light settings) on 16 vCPUs (AMD EPYC), summing to 47 s.", "r²SCAN+rVV10 relaxation (12 atoms, 96 k-points, 5 steps): 11 s on 16 vCPUs (AMD EPYC).", "r²SCAN+rVV10 single point with band energies (12 atoms, 5×5×5 k-mesh, bands at 189 k-points): 28 s on 16 vCPUs (Intel Xeon).", "r²SCAN+rVV10 single point with density of states (12 atoms, 63 k-points, 504-point k-mesh for the density of states): 21 s on 16 vCPUs (Intel Xeon).", "r²SCAN+rVV10+SOC single point with density of states (12 atoms, 63 k-points, 504-point k-mesh for the density of states): 81 s on 16 vCPUs (AMD EPYC).", "Together these used 52 vCPU-minutes."]}}